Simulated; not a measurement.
{"material": "Ba₀.₅Pb₀.₅Hf₀.₂₅Sn₀.₇₅O₃/BiSc₀.₇₅Lu₀.₂₅O₃ on BiSc₀.₇₅Lu₀.₂₅O₃(001)", "family": "junctions of perovskite oxides", "design": {"substrate": "BiSc0.75Lu0.25O3", "face": "001", "first": "Ba0.5Pb0.5Hf0.25Sn0.75O3", "second": "BiSc0.75Lu0.25O3"}, "junction": "Ba₀.₅Pb₀.₅Hf₀.₂₅Sn₀.₇₅O₃/BiSc₀.₇₅Lu₀.₂₅O₃ on BiSc₀.₇₅Lu₀.₂₅O₃(001)", "structure": "perovskite", "substrate": "BiSc₀.₇₅Lu₀.₂₅O₃", "face": "(001)", "method": {"program": "dft", "version": "0.2.0 for most permittivities and relaxations of superlattices", "settings": "PAW at 520 eV. Each layer is relaxed in r²SCAN as a strained bulk crystal. Its band edges are those of a dielectric-dependent hybrid, which is PBE0 with its share of exact exchange set once to the inverse of the layer's electronic permittivity in r²SCAN. r²SCAN adds the shifts from a finer k-mesh and from spin–orbit coupling. The potentials at the atoms of an r²SCAN superlattice line up the two layers, whose middles are held while the interfaces relax, and the barriers are the mean of its two interfaces'."}, "check_against_measurements": {"summary": "The barrier for holes was compared with five measured junctions (Schafranek et al., 2011; Treske et al., 2015; Baniecki et al., 2017; Kim et al., 2019; Hoffmann et al., 2026), which are too few for a verdict. Two of the five are photoemission values that their authors think 0.3 and 0.4 eV too small, and two more junctions were left out since laboratories disagree. Its mean error was 0.58 eV in a value, more than the measured values' mean size of 0.34 eV, and 0.43 eV in a change between two junctions, which beats predicting no change (0.73 eV) only through one of the five. Two barriers calculated as 1.1 eV were measured as 0.16 and 0.30 eV, and one calculated as −0.54 eV as 0.15 eV. HSE06, which hadn't been chosen beforehand, did better on the same five, with 0.37 eV in a value and 0.16 eV in a change. The barrier for electrons did worse than predicting no change, with a mean error of 1.2 eV on six junctions, whose values were derived from valence offsets and gaps, or from tunnelling fits that their authors call underestimates (Kim et al., 2017 and 2019; Cho et al., 2021). Alloys and the gaps are unchecked.", "properties": {"barrier for holes": {"bar": "missed, with too few cases, an error in a change of 0.43 eV, against a bar of 0.35 and 0.73 for predicting no change, and an error in a value of 0.58 eV, against a bar of 0.17", "least_change_taken_as_resolved": "0.75 eV"}}, "failed": {"barrier for electrons": "an error in a change of 0.83 eV, against a bar of 0.13 and 0.27 for predicting no change"}}, "warnings": "An alloy is one small ordered cell, the interfaces are undoped, and the atoms don't vibrate. Whether a layer could be grown, or would relax its strain, separate or take another structure, is untested. Each bulk layer keeps a centre of inversion, so a ferroelectric is calculated unpolarised. The superlattice's free planes can polarise. In five junctions with a titanate, barring their moves in the plane changed the r²SCAN line-up by up to 0.05 eV. Relaxed in the DFT code's r²SCAN, eleven alloys' lattice constants lay from 0.1% below to 0.8% above the interpolated ones, so an alloy's strains can be out by that much. Two B cations in equal amounts are in rock-salt order, whose gap may be far from a random alloy's. The layers share an AO plane at one interface and a BO₂ plane at the other, and the barriers are the mean of the two. Those planes leave no charge even where the cations' valences differ, so any electron gas is left out.", "definitions": "The barrier for electrons is the second layer's conduction edge less the first's, and that for holes is the first's valence edge less the second's. Of the four methods, the last is the result, and the only one that the check against measurements speaks of. The substrate only sets the lattice in the plane. Strain is positive under tension, against a lattice that in an alloy is interpolated linearly between calculated ones.", "barriers_from_the_first_layer_into_the_second_eV": {"r²SCAN": {"electrons": 0.462, "holes": -0.444}, "HSE06": {"electrons": 0.445, "holes": -0.516}, "dielectric-dependent hybrid": {"electrons": 0.361, "holes": -0.648}, "that hybrid with spin–orbit coupling": {"electrons": -0.143, "holes": -0.624}}, "calculated_alignment": "straddling (type I)", "layers": [{"material": "Ba₀.₅Pb₀.₅Hf₀.₂₅Sn₀.₇₅O₃", "is_an_ordered_model_of_an_alloy": true, "strains_along_the_cell_vectors_in_the_plane_percent": [-1.24, -1.24], "principal_strains_in_the_plane_percent": [-1.24, -1.24], "strain_along_the_growth_percent": 1.49, "mean_bonds_A": {"Hf–O": 2.069, "Sn–O": 2.059}, "mean_B_O_B_angles_degrees": {"in the plane": 167.3, "across the plane": 169.8}, "electronic_permittivity_r2scan": 4.82, "share_of_exact_exchange": 0.207, "orbitals_of_the_edges_r2scan": {"valence": {"O 2p": 0.724, "Sn 5p": 0.013, "Pb 6s": 0.246, "Pb 6p": 0.01}, "conduction": {"O 2s": 0.165, "O 2p": 0.217, "Hf 6s": 0.023, "Hf 5d": 0.009, "Sn 5s": 0.531, "Ba 6s": 0.018, "Pb 6s": 0.021, "Pb 6p": 0.01}}, "gap_eV": {"r²SCAN": 3.229, "HSE06": 3.956, "dielectric-dependent hybrid": 4.31, "that hybrid with spin–orbit coupling": 4.29}, "structure_before_relaxing_A": {"symbols": ["O", "O", "O", "O", "O", "O", "O", "O", "O", "O", "O", "O", "Hf", "Sn", "Sn", "Sn", "Ba", "Pb", "Ba", "Pb"], "cell": [[5.744, 0.0, 0.0], [0.0, 5.744, 0.0], [0.0, 0.0, 8.285698]], "positions": [[1.2924, 1.5796, -0.207169], [4.1644, 1.2924, 0.207169], [1.5796, 4.4516, -0.207169], [4.4516, 4.1644, 0.207169], [0.287163, 0.0, 2.071424], [2.584837, 2.872, 2.071424], [1.2924, 1.5796, 4.350018], [4.1644, 1.2924, 3.93568], [1.5796, 4.4516, 4.350018], [4.4516, 4.1644, 3.93568], [-0.287163, 0.0, 6.214273], [3.159163, 2.872, 6.214273], [0.0, 0.0, 0.0], [2.872, 2.872, 0.0], [0.0, 0.0, 4.142849], [2.872, 2.872, 4.142849], [2.872, 0.0, 2.071424], [0.0, 2.872, 2.071424], [2.872, 0.0, 6.214273], [0.0, 2.872, 6.214273]]}, "structure_after_relaxing_A": {"symbols": ["O", "O", "O", "O", "O", "O", "O", "O", "O", "O", "O", "O", "Hf", "Sn", "Sn", "Sn", "Ba", "Pb", "Ba", "Pb"], "cell": [[5.744, 0.0, 0.0], [0.0, 5.744, 0.0], [-0.015446, 0.020406, 8.34627]], "positions": [[1.532255, 1.359879, 8.264078], [4.387078, 1.53162, 0.018167], [1.341476, 4.232786, 8.328103], [4.196298, 4.404527, 0.082193], [0.071147, 0.135339, 2.105199], [2.655154, 2.818847, 2.105873], [1.204566, 1.671275, 4.271946], [4.101723, 1.250041, 4.156349], [1.626831, 4.514365, 4.189922], [4.523988, 4.09313, 4.074324], [5.657406, -0.114933, 6.241071], [3.0734, 2.945558, 6.240397], [0.0, -0.0, -0.0], [2.872, 2.872, 0.0], [-0.007723, 0.010203, 4.173135], [2.864277, 2.882203, 4.173135], [2.887996, -0.015079, 2.071504], [0.139018, 2.768865, 2.127278], [2.840558, 0.035484, 6.274767], [-0.154465, 2.995541, 6.218992]]}}, {"material": "BiSc₀.₇₅Lu₀.₂₅O₃", "is_an_ordered_model_of_an_alloy": true, "strains_along_the_cell_vectors_in_the_plane_percent": [0.0, 0.0], "principal_strains_in_the_plane_percent": [0.0, 0.0], "strain_along_the_growth_percent": -0.15, "mean_bonds_A": {"Sc–O": 2.13, "Lu–O": 2.206}, "mean_B_O_B_angles_degrees": {"in the plane": 142.0, "across the plane": 140.9}, "electronic_permittivity_r2scan": 5.9, "share_of_exact_exchange": 0.169, "orbitals_of_the_edges_r2scan": {"valence": {"O 2p": 0.744, "Sc 3d": 0.025, "Lu 4f": 0.015, "Bi 6s": 0.189, "Bi 6p": 0.016}, "conduction": {"O 2s": 0.14, "O 2p": 0.127, "Sc 4s": 0.01, "Sc 3d": 0.15, "Lu 6s": 0.007, "Lu 5d": 0.033, "Bi 6p": 0.526}}, "gap_eV": {"r²SCAN": 3.247, "HSE06": 3.885, "dielectric-dependent hybrid": 4.023, "that hybrid with spin–orbit coupling": 3.523}, "structure_before_relaxing_A": {"symbols": ["O", "O", "O", "O", "O", "O", "O", "O", "O", "O", "O", "O", "Sc", "Sc", "Sc", "Lu", "Bi", "Bi", "Bi", "Bi"], "cell": [[5.744, 0.0, 0.0], [0.0, 5.744, 0.0], [0.0, 0.0, 8.123]], "positions": [[1.2924, 1.5796, -0.203081], [4.1644, 1.2924, 0.203081], [1.5796, 4.4516, -0.203081], [4.4516, 4.1644, 0.203081], [0.287191, 0.0, 2.03075], [2.584809, 2.872, 2.03075], [1.2924, 1.5796, 4.264581], [4.1644, 1.2924, 3.858419], [1.5796, 4.4516, 4.264581], [4.4516, 4.1644, 3.858419], [-0.287191, 0.0, 6.09225], [3.159191, 2.872, 6.09225], [0.0, 0.0, 0.0], [2.872, 2.872, 0.0], [0.0, 0.0, 4.0615], [2.872, 2.872, 4.0615], [2.872, 0.0, 2.03075], [0.0, 2.872, 2.03075], [2.872, 0.0, 6.09225], [0.0, 2.872, 6.09225]]}, "structure_after_relaxing_A": {"symbols": ["O", "O", "O", "O", "O", "O", "O", "O", "O", "O", "O", "O", "Sc", "Sc", "Sc", "Lu", "Bi", "Bi", "Bi", "Bi"], "cell": [[5.744, 0.0, 0.0], [0.0, 5.744, 0.0], [0.009042, -0.008154, 8.110851]], "positions": [[1.092365, 1.75033, 7.642582], [3.939788, 1.094886, 0.447473], [1.813254, 4.640961, 7.663378], [4.660677, 3.985516, 0.468268], [0.688004, 0.195073, 2.015685], [2.17004, 3.054464, 1.972436], [0.997998, 1.777412, 4.519245], [3.969612, 1.038892, 3.545513], [1.78343, 4.696955, 4.565338], [4.755044, 3.958435, 3.591606], [5.065038, -0.203226, 6.095166], [3.583001, 2.681383, 6.138415], [0.0, -0.0, -0.0], [2.872, 2.872, -0.0], [0.004521, -0.004077, 4.055425], [2.876521, 2.867923, 4.055425], [2.924177, -0.192544, 1.980856], [-0.039915, 2.661971, 2.010805], [2.828864, 0.18439, 6.129995], [0.048957, 3.073876, 6.100046]]}}], "superlattice": {"thicknesses_A": {"Ba₀.₅Pb₀.₅Hf₀.₂₅Sn₀.₇₅O₃": 23.0, "BiSc₀.₇₅Lu₀.₂₅O₃": 26.4}, "atoms_held": [1, 3, 6, 8, 11, 14, 17, 20, 23, 26, 29, 31, 34, 36, 39, 42, 45, 48, 51, 53, 56, 59, 63, 66, 70, 73, 76, 79, 82, 85, 89, 92, 95, 98, 102, 105, 108, 111, 115, 118], "structure_before_relaxing_A": {"symbols": ["O", "O", "O", "O", "O", "O", "O", "O", "O", "O", "O", "O", "O", "O", "O", "O", "O", "O", "O", "O", "O", "O", "O", "O", "O", "O", "O", "O", "O", "O", "O", "O", "O", "Hf", "Hf", "Hf", "Sn", "Sn", "Sn", "Sn", "Sn", "Sn", "Sn", "Sn", "Ba", "Ba", "Ba", "Pb", "Pb", "Pb", "Ba", "Ba", "Pb", "Pb", "Pb", "O", "O", "O", "O", "O", "O", "O", "O", "O", "O", "O", "O", "O", "O", "O", "O", "O", "O", "O", "O", "O", "O", "O", "O", "O", "O", "O", "O", "O", "O", "O", "O", "O", "O", "O", "O", "O", "O", "O", "Sc", "Sc", "Sc", "Sc", "Sc", "Sc", "Sc", "Sc", "Sc", "Sc", "Lu", "Lu", "Lu", "Bi", "Bi", "Bi", "Bi", "Bi", "Bi", "Bi", "Bi", "Bi", "Bi", "Bi", "Bi", "Bi"], "cell": [[5.744, 0.0, 0.0], [0.0, 5.744, 0.0], [-0.01309, 0.029616, 49.312508]], "positions": [[1.534611, 1.369089, 49.230316], [1.532255, 1.359879, 8.264078], [1.516809, 1.380285, 16.610348], [4.371632, 1.552026, 8.364437], [4.356186, 1.572432, 16.710707], [1.343832, 4.241996, 49.294341], [1.341476, 4.232786, 8.328103], [1.32603, 4.253192, 16.674373], [4.180852, 4.424933, 8.428463], [4.165406, 4.445339, 16.774733], [0.071147, 0.135339, 2.105199], [0.055701, 0.155745, 10.451469], [0.040255, 0.176151, 18.797739], [2.655154, 2.818847, 2.105873], [2.639708, 2.839253, 10.452143], [2.624262, 2.859659, 18.798413], [1.204566, 1.671275, 4.271946], [1.18912, 1.691681, 12.618216], [1.173674, 1.712087, 20.964486], [4.101723, 1.250041, 4.156349], [4.086277, 1.270447, 12.502619], [4.070831, 1.290853, 20.848889], [1.626831, 4.514365, 4.189922], [1.611385, 4.534771, 12.536192], [1.595939, 4.555177, 20.882462], [4.523988, 4.09313, 4.074324], [4.508542, 4.113536, 12.420594], [4.493096, 4.133942, 20.766864], [5.657406, 5.629067, 6.241071], [5.64196, 5.649473, 14.587341], [3.0734, 2.945558, 6.240397], [3.057954, 2.965964, 14.586667], [3.042508, 2.98637, 22.932937], [0.0, 0.0, -0.0], [5.728554, 0.020406, 8.34627], [5.713108, 0.040812, 16.69254], [2.856554, 2.892406, 8.34627], [2.841108, 2.912812, 16.69254], [5.736277, 0.010203, 4.173135], [5.720831, 0.030609, 12.519405], [5.705385, 0.051015, 20.865675], [2.864277, 2.882203, 4.173135], [2.848831, 2.902609, 12.519405], [2.833385, 2.923015, 20.865675], [2.887996, 5.728921, 2.071504], [2.87255, 5.749327, 10.417774], [2.857104, 0.025733, 18.764044], [0.139018, 2.768865, 2.127278], [0.123572, 2.789271, 10.473548], [0.108126, 2.809677, 18.819818], [2.840558, 0.035484, 6.274767], [2.825112, 0.05589, 14.621037], [5.589535, 2.995541, 6.218992], [5.574089, 3.015947, 14.565262], [5.558643, 3.036353, 22.911532], [1.043107, 1.812562, 24.511686], [1.052149, 1.804408, 32.622537], [1.061191, 1.796254, 40.733388], [3.899572, 1.148964, 25.427428], [3.908614, 1.14081, 33.538279], [3.917656, 1.132656, 41.64913], [3.939788, 1.094886, 0.447473], [1.763996, 4.703193, 24.532482], [1.773038, 4.695039, 32.643333], [1.78208, 4.686885, 40.754184], [4.620461, 4.039594, 25.448223], [4.629503, 4.03144, 33.559074], [4.638545, 4.023286, 41.669925], [4.660677, 3.985516, 0.468268], [0.647788, 0.249151, 26.99564], [0.65683, 0.240997, 35.106491], [0.665872, 0.232843, 43.217342], [2.129824, 3.108542, 26.952391], [2.138866, 3.100388, 35.063242], [2.147908, 3.092234, 43.174093], [0.957782, 1.83149, 29.4992], [0.966824, 1.823336, 37.610051], [0.975866, 1.815182, 45.720902], [3.929396, 1.09297, 28.525468], [3.938438, 1.084816, 36.636319], [3.94748, 1.076662, 44.74717], [1.743214, 4.751033, 29.545293], [1.752256, 4.742879, 37.656144], [1.761298, 4.734725, 45.766995], [4.714828, 4.012513, 28.571561], [4.72387, 4.004359, 36.682412], [4.732912, 3.996205, 44.793263], [5.01578, 5.603006, 22.96427], [5.024822, 5.594852, 31.075121], [5.033864, 5.586698, 39.185972], [5.042906, 5.578544, 47.296823], [3.542785, 2.735461, 31.11837], [3.551827, 2.727307, 39.229221], [3.560869, 2.719153, 47.340072], [5.703784, 0.054078, 24.979955], [5.712826, 0.045924, 33.090806], [5.721868, 0.03777, 41.201657], [2.831784, 2.926078, 24.979955], [2.840826, 2.917924, 33.090806], [2.849868, 2.90977, 41.201657], [2.872, 2.872, 0.0], [5.708305, 0.050001, 29.03538], [5.717347, 0.041847, 37.146231], [5.726389, 0.033693, 45.257082], [2.836305, 2.922001, 29.03538], [2.845347, 2.913847, 37.146231], [2.854389, 2.905693, 45.257082], [2.883961, 5.605534, 26.960811], [2.893003, 5.59738, 35.071662], [2.902045, 5.589226, 43.182513], [5.663869, 2.716049, 26.99076], [5.672911, 2.707895, 35.101611], [5.681953, 2.699741, 43.212462], [2.779606, 0.246622, 22.999099], [2.788648, 0.238468, 31.10995], [2.79769, 0.230314, 39.220801], [2.806732, 0.22216, 47.331652], [0.008741, 3.127954, 31.080001], [0.017783, 3.1198, 39.190852], [0.026825, 3.111646, 47.301703]]}, "structure_after_relaxing_A": {"symbols": ["O", "O", "O", "O", "O", "O", "O", "O", "O", "O", "O", "O", "O", "O", "O", "O", "O", "O", "O", "O", "O", "O", "O", "O", "O", "O", "O", "O", "O", "O", "O", "O", "O", "Hf", "Hf", "Hf", "Sn", "Sn", "Sn", "Sn", "Sn", "Sn", "Sn", "Sn", "Ba", "Ba", "Ba", "Pb", "Pb", "Pb", "Ba", "Ba", "Pb", "Pb", "Pb", "O", "O", "O", "O", "O", "O", "O", "O", "O", "O", "O", "O", "O", "O", "O", "O", "O", "O", "O", "O", "O", "O", "O", "O", "O", "O", "O", "O", "O", "O", "O", "O", "O", "O", "O", "O", "O", "O", "O", "Sc", "Sc", "Sc", "Sc", "Sc", "Sc", "Sc", "Sc", "Sc", "Sc", "Lu", "Lu", "Lu", "Bi", "Bi", "Bi", "Bi", "Bi", "Bi", "Bi", "Bi", "Bi", "Bi", "Bi", "Bi", "Bi"], "cell": [[5.744, 0.0, 0.0], [0.0, 5.744, 0.0], [-0.01309, 0.029616, 49.312508]], "positions": [[1.182167, 1.696736, 48.886671], [1.532255, 1.359879, 8.264078], [1.491462, 1.391201, 16.577321], [4.371632, 1.552026, 8.364437], [4.31928, 1.54334, 16.764087], [1.747696, 4.672135, 48.952852], [1.341476, 4.232786, 8.328103], [1.32862, 4.261702, 16.631615], [4.180852, 4.424933, 8.428463], [4.18013, 4.413583, 16.800746], [0.182508, 0.02792, 2.095365], [0.055701, 0.155745, 10.451469], [0.118974, 0.143755, 18.803546], [2.606153, 2.867102, 2.111755], [2.639708, 2.839253, 10.452143], [2.53322, 2.894236, 18.809443], [1.314575, 1.545734, 4.395184], [1.18912, 1.691681, 12.618216], [1.170211, 1.711432, 21.063351], [4.178308, 1.314406, 4.109933], [4.086277, 1.270447, 12.502619], [4.050099, 1.283128, 20.734235], [1.531784, 4.420144, 4.287065], [1.611385, 4.534771, 12.536192], [1.600229, 4.571329, 21.124179], [4.448473, 4.164677, 4.006433], [4.508542, 4.113536, 12.420594], [4.482734, 4.15245, 20.565311], [5.611144, 5.614461, 6.253665], [5.64196, 5.649473, 14.587341], [3.110528, 2.950311, 6.240303], [3.057954, 2.965964, 14.586667], [3.184419, 2.751074, 22.896068], [-0.045314, 0.037564, 0.017844], [5.728554, 0.020406, 8.34627], [5.714353, 0.036004, 16.701711], [2.856554, 2.892406, 8.34627], [2.821406, 2.908951, 16.697785], [5.746948, 0.021381, 4.188357], [5.720831, 0.030609, 12.519405], [5.690177, 0.044435, 20.876317], [2.837537, 2.867567, 4.171468], [2.848831, 2.902609, 12.519405], [2.860667, 2.95304, 20.859676], [2.882939, 5.698055, 2.148527], [2.87255, 5.749327, 10.417774], [2.842751, 0.016219, 18.779881], [-0.001426, 2.925298, 2.190905], [0.123572, 2.789271, 10.473548], [0.032167, 2.819455, 18.786899], [2.844514, 0.034619, 6.271048], [2.825112, 0.05589, 14.621037], [5.607745, 3.001932, 6.250989], [5.574089, 3.015947, 14.565262], [5.805923, 3.022343, 22.889485], [1.15007, 1.774757, 24.617225], [1.052149, 1.804408, 32.622537], [1.062048, 1.793959, 40.728135], [3.889447, 1.109542, 25.138276], [3.908614, 1.14081, 33.538279], [3.915326, 1.134087, 41.64852], [4.012832, 1.120412, 0.153703], [1.837624, 4.759236, 24.621308], [1.773038, 4.695039, 32.643333], [1.776322, 4.684156, 40.745264], [4.626189, 4.051686, 25.43684], [4.629503, 4.03144, 33.559074], [4.632616, 4.031068, 41.684133], [4.677535, 3.999648, 0.289281], [0.659978, 0.215826, 26.996973], [0.65683, 0.240997, 35.106491], [0.674309, 0.238129, 43.21161], [2.159886, 3.189665, 26.957498], [2.138866, 3.100388, 35.063242], [2.138916, 3.088145, 43.166584], [0.987818, 1.833151, 29.494032], [0.966824, 1.823336, 37.610051], [0.994867, 1.803236, 45.732958], [3.983787, 1.131669, 28.443156], [3.938438, 1.084816, 36.636319], [3.961465, 1.087922, 44.737719], [1.765667, 4.753115, 29.538869], [1.752256, 4.742879, 37.656144], [1.737273, 4.726805, 45.793267], [4.739962, 4.016877, 28.547939], [4.72387, 4.004359, 36.682412], [4.762413, 3.977026, 44.844435], [5.228087, 5.757416, 22.91346], [5.028487, 5.594976, 31.062475], [5.033864, 5.586698, 39.185972], [5.113994, 5.557863, 47.293154], [3.557736, 2.745418, 31.117015], [3.551827, 2.727307, 39.229221], [3.527979, 2.74738, 47.308339], [5.824977, 0.039806, 24.968922], [5.712826, 0.045924, 33.090806], [5.726035, 0.03778, 41.198874], [2.803824, 2.980415, 24.956043], [2.840826, 2.917924, 33.090806], [2.844218, 2.915274, 41.202476], [2.944457, 2.895947, 0.034765], [5.714016, 0.067948, 29.017834], [5.717347, 0.041847, 37.146231], [5.758794, 0.037621, 45.2448], [2.867469, 2.914922, 29.036441], [2.845347, 2.913847, 37.146231], [2.834903, 2.923319, 45.251745], [2.872825, 5.575857, 26.868298], [2.893003, 5.59738, 35.071662], [2.916761, 5.608169, 43.186955], [5.683053, 2.753989, 26.973872], [5.672911, 2.707895, 35.101611], [5.676036, 2.69731, 43.222985], [2.995129, 0.426456, 23.09277], [2.785072, 0.228712, 31.106698], [2.79769, 0.230314, 39.220801], [2.800694, 0.271405, 47.399853], [0.025539, 3.133001, 31.072552], [0.017783, 3.1198, 39.190852], [-0.013855, 3.14827, 47.287271]]}}, "run_times": ["r²SCAN relaxation of a strained layer in the DFT code, 4 runs (20 atoms): 123 to 237 s each on 16 vCPUs (Intel Xeon).", "r²SCAN bands and permittivity of a strained layer in the DFT code, 2 runs (20 atoms): 216 to 326 s each on 16 vCPUs (Intel Xeon).", "r²SCAN, HSE06, dielectric-dependent hybrid and spin–orbit levels of a strained layer in the DFT code, 2 runs (20 atoms): 223 to 518 s each on 16 vCPUs (Intel Xeon).", "r²SCAN relaxation of the superlattice (120 atoms): 588 s on 16 vCPUs (Intel Xeon)."]}